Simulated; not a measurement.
{"title": "CH₃* + H* → CH₄(g), at two neighbouring rebonded atoms at a step's foot (Si–CH₃ and Ge–H) on otherwise Cl-covered Si(001)-2×1 with rebonded SB steps", "sort": "recombinative desorption", "process": "epitaxy on Si from the vapour, or its doping, pretreatment or contamination", "equation": "CH₃* + H* → CH₄(g)", "surface": "Cl-covered Si(001)-2×1 with rebonded SB steps: a strip of the top layer, three dimers long, that repeats every eight surface spacings. The steps cross its dimer rows, and the lower terrace's first atoms are bonded to their edges. Each dangling bond bears Cl, except at the reacting site. The site is two neighbouring rebonded atoms at a step's foot (Si and Ge), of which the first bears CH₃ and the second H. In the equation, * marks a group on the surface.", "series": [{"series": "recombinative desorption, as the face changes (reaction: CH₃* + H* → CH₄(g); crystal: Si; cover of the other sites: Cl; site's atoms: Si and Ge)", "what_changes": "the face", "here": "(001)-2×1 with rebonded SB steps, at two neighbouring rebonded atoms at a step's foot (Si–CH₃ and Ge–H)"}, {"series": "recombinative desorption, as the reaction changes (crystal: Si; face: (001)-2×1 with rebonded SB steps; cover of the other sites: Cl; site: two neighbouring rebonded atoms at a step's foot; site's atoms: Si and Ge)", "what_changes": "the reaction", "here": "CH₃* + H* → CH₄(g), at two neighbouring rebonded atoms at a step's foot (Si–CH₃ and Ge–H)"}, {"series": "recombinative desorption, as the cover of the other sites changes (reaction: CH₃* + H* → CH₄(g); crystal: Si; face: (001)-2×1 with rebonded SB steps; at two neighbouring rebonded atoms at a step's foot (Si–CH₃ and Ge–H))", "what_changes": "the cover of the other sites", "here": "Cl"}, {"series": "recombinative desorption, as the site's atoms change (reaction: CH₃* + H* → CH₄(g); crystal: Si; face: (001)-2×1 with rebonded SB steps; cover of the other sites: Cl; site: two neighbouring rebonded atoms at a step's foot)", "what_changes": "the site's atoms", "here": "at two neighbouring rebonded atoms at a step's foot (Si–CH₃ and Ge–H)"}], "method": {"slab": "The slab has 7 atomic layers, and was built at the bulk's r²SCAN+rVV10 lattice constants. Its lowest two layers are held, as is the underside's ending of H. The top's reconstruction and cover were chosen, and weren't tested against others. For this record DFT relaxed all but the 128 held atoms of the slab's 299 (GeSi₂₀₃CH₆₈Cl₂₆), in a periodic cell of 15.37 by 30.75 Å at 90° (4.73 nm²) that is 25 Å high.", "dft": "Plane-wave PAW DFT in our DFT code, with a cutoff of 510 eV (around which the plane waves fade out), the single k-point (0.25, 0.25), Gaussian smearing of 0.02 eV and a dipole correction. Each gas is one molecule in a box, at the same cutoff. Structures were converged on r²SCAN+rVV10's own forces, to 0.03 eV/Å unless a doubt says otherwise, by our optimiser, in which a learned potential only chooses the next point. Each energy is then a single point with a search for lower electronic states, magnetic ones included. The values in HSE06-D3(BJ), rev-vdW-DF2 and RPBE are such single points on r²SCAN+rVV10's structures, and not those methods' own minima or saddles. RPBE has no dispersion term, so can put a state that dispersion binds, as it does a large adsorbed molecule, far too high.", "search": "Paths were searched with the potential PET-MAD (PET-MAD-S 1.6, learned from r²SCAN without spin), with D3(BJ) added. From 1 choice of reacting atoms it relaxed 96 poses with the bonds half made, tried to climb from 2 of them to saddles, and drove the bonds from 10 other starts, and found 12 paths, repeats included. One of the lowest paths was then tried in DFT. Each saddle has a negative curvature in DFT, and was followed down on both sides. A lower path, or another reaction altogether, may exist.", "clusters": "A value “on a cluster” is the slab's in HSE06-D3(BJ), plus the named method's less HSE06-D3(BJ)'s on CH18GeSi8, which is cut from each structure around the reacting atoms, with H on its 14 cut bonds. A gas is its own cluster. Those runs are our DFT code's, all-electron and scalar-relativistic, with the functionals in x2c-TZVPPall with added diffuse functions, and with no counterpoise correction. CCSD(T) is on restricted Hartree–Fock orbitals, with a frozen core and frozen natural orbitals, in x2c-TZVPPall, and MP2 adds the step to x2c-QZVPPall with diffuse functions, without extrapolating. Whatever the cluster leaves out, such as most of a molecule's binding by dispersion, stays the hybrid's. As a test of the cut, the change from r²SCAN+rVV10 to HSE06-D3(BJ) in the barrier differs by 0.02 eV between cluster and slab, or 1% of that value.", "zero_point_terms": "They are harmonic, from the vibrations of 12 atoms at and around the reacting bonds, with all the others held. Each is for r²SCAN+rVV10's own states, and needn't suit a method whose value is between others."}, "known_errors": ["This sort of step missed our check against measurements. Against 6 measured barriers to the desorption of H₂ from Si, Ge and diamond, and of HCl and HBr from Ge, with zero-point terms added and the lowest of our mechanisms for each, r²SCAN+rVV10 was off by 0.33 eV on average (15% of their mean size), and too high in 4. On the same structures the error was 0.34 eV (15%) in HSE06-D3(BJ), 0.43 eV (19%) in rev-vdW-DF2, 0.49 eV (21%) in RPBE. Of 8 differences over 0.3 eV between those cases, r²SCAN+rVV10 had the right sign in 8, and was off by 0.63 eV (39%) on average. Most of the references rest on desorption peaks with an assumed prefactor, and are uncertain by about 15%. The largest misses, on diamond, are each for one mechanism. ", "In 94 random steps of this kind, a second search with two to four times the tries found a path more than 0.1 eV lower, or one with no barrier, in 6, where barriers averaged 1.0 eV. Six slower ones hadn't ended, and neither search can find a mechanism that wasn't among its routes.", "On our structures, mostly of non-metals, VASP's single points repeated 133 of r²SCAN+rVV10's barriers to 0.008 eV on average (1% of their mean size), and 159 reaction energies to 0.012 eV (1%). A finer k-mesh moved such values by under 0.01 eV on average (under 1%), and by 0.17 eV at most.", "Energies are electronic ones, extrapolated to no smearing, with no zero-point, thermal or entropy terms and no spin–orbit coupling. They hold for this slab and coverage, and the slab's size wasn't varied for this case."], "reacting_bonds": {"site_and_mechanism": "the two groups join and leave", "bonds_to_form": ["C296–H295"], "bonds_to_break": ["Si23–C296", "Ge24–H295"]}, "outcome": "One saddle was found on the path.", "values": [{"quantity": "barrier", "definition": "The energy of the saddle less that of the surface before the step.", "eV": {"r²SCAN+rVV10": 2.65, "CCSD(T) on a cluster": 2.95, "HSE06-D3(BJ)": 2.67, "rev-vdW-DF2": 2.41, "RPBE": 2.45, "ωB97M-V on a cluster": 2.97}, "agreement": "The slab's 3 methods with dispersion span 0.26 eV, or 10% of r²SCAN+rVV10's value.", "zero_point_term_to_add_eV": {"r²SCAN+rVV10": -0.12}}, {"quantity": "reverse barrier", "definition": "The energy of the saddle less that of the path's end.", "eV": {"r²SCAN+rVV10": 0.9, "CCSD(T) on a cluster": 1.14, "HSE06-D3(BJ)": 1.0, "rev-vdW-DF2": 1.0, "RPBE": 1.1, "ωB97M-V on a cluster": 1.15}, "agreement": "The slab's 3 methods with dispersion span 0.10 eV, or 11% of r²SCAN+rVV10's value.", "zero_point_term_to_add_eV": {"r²SCAN+rVV10": -0.13}}, {"quantity": "reaction energy", "definition": "The energy of the products apart less that of the surface before the step. It's negative where the step releases energy. The surface after is the lowest of 3 relaxed forms.", "eV": {"r²SCAN+rVV10": 1.87, "CCSD(T) on a cluster": null, "HSE06-D3(BJ)": 1.9, "rev-vdW-DF2": 1.78, "RPBE": 1.39, "ωB97M-V on a cluster": null}, "agreement": "The slab's 3 methods with dispersion agree on the sign, and span 0.12 eV, or 6% of r²SCAN+rVV10's value. RPBE, without dispersion, has the same sign as r²SCAN+rVV10.", "zero_point_term_to_add_eV": {"r²SCAN+rVV10": 0.0}}, {"quantity": "reaction energy before anything leaves", "definition": "The energy of the path's end less that of the surface before the step.", "eV": {"r²SCAN+rVV10": 1.75, "CCSD(T) on a cluster": 1.81, "HSE06-D3(BJ)": 1.67, "rev-vdW-DF2": 1.41, "RPBE": 1.34, "ωB97M-V on a cluster": 1.82}, "agreement": "The slab's 3 methods with dispersion agree on the sign, and span 0.34 eV, or 19% of r²SCAN+rVV10's value. RPBE, without dispersion, has the same sign as r²SCAN+rVV10.", "zero_point_term_to_add_eV": {"r²SCAN+rVV10": 0.01}}, {"quantity": "desorption energy of what leaves", "definition": "The energy of the products apart less that of the path's end. It includes the surface's relaxation afterwards, and no barrier to it was searched for.", "eV": {"r²SCAN+rVV10": 0.12, "CCSD(T) on a cluster": null, "HSE06-D3(BJ)": 0.23, "rev-vdW-DF2": 0.37, "RPBE": 0.04, "ωB97M-V on a cluster": null}, "agreement": "The slab's 3 methods with dispersion agree on the sign, and span 0.25 eV, or 208% of r²SCAN+rVV10's value. RPBE, without dispersion, has the same sign as r²SCAN+rVV10.", "zero_point_term_to_add_eV": {"r²SCAN+rVV10": -0.01}}], "rate_constants": {"about": "log₁₀ of rates in s⁻¹ over one saddle at one site, by harmonic transition-state theory. Each takes its method's energies, and r²SCAN+rVV10's quantum vibrations of the atoms that the zero-point terms cover, with those under 50 cm⁻¹ raised to that. The spread is that of the methods with dispersion. It isn't the whole error, since tunnelling, other paths, anharmonic motion and the other atoms' entropy are left out. None is given where a barrier is too low for the theory, or from a molecule that the method binds by under 3kT. They haven't been checked against measurements, and aren't rates of growth or etching.", "tables": [{"of": "From the surface before the step over the saddle.", "rates": [{"celsius": 400, "log10_per_second": {"r²SCAN+rVV10": -5.8, "CCSD(T) on a cluster": -8.1, "HSE06-D3(BJ)": -6.0, "rev-vdW-DF2": -4.1, "RPBE": -4.4, "ωB97M-V on a cluster": -8.3}, "spread_in_decades": 4.2}, {"celsius": 600, "log10_per_second": {"r²SCAN+rVV10": -1.4, "CCSD(T) on a cluster": -3.2, "HSE06-D3(BJ)": -1.6, "rev-vdW-DF2": -0.1, "RPBE": -0.3, "ωB97M-V on a cluster": -3.3}, "spread_in_decades": 3.2}, {"celsius": 800, "log10_per_second": {"r²SCAN+rVV10": 1.4, "CCSD(T) on a cluster": -0.1, "HSE06-D3(BJ)": 1.3, "rev-vdW-DF2": 2.5, "RPBE": 2.3, "ωB97M-V on a cluster": -0.2}, "spread_in_decades": 2.7}, {"celsius": 1000, "log10_per_second": {"r²SCAN+rVV10": 3.3, "CCSD(T) on a cluster": 2.1, "HSE06-D3(BJ)": 3.2, "rev-vdW-DF2": 4.2, "RPBE": 4.1, "ωB97M-V on a cluster": 2.0}, "spread_in_decades": 2.2}]}, {"of": "Backwards from the path's end over the saddle. The molecule can desorb instead, so this doesn't rank gases by how readily they react.", "rates": [{"celsius": 400, "log10_per_second": {"r²SCAN+rVV10": null, "CCSD(T) on a cluster": null, "HSE06-D3(BJ)": 3.8, "rev-vdW-DF2": 3.8, "RPBE": null, "ωB97M-V on a cluster": null}}, {"celsius": 600, "log10_per_second": {"r²SCAN+rVV10": null, "CCSD(T) on a cluster": null, "HSE06-D3(BJ)": null, "rev-vdW-DF2": 5.3, "RPBE": null, "ωB97M-V on a cluster": null}}, {"celsius": 800, "log10_per_second": {"r²SCAN+rVV10": null, "CCSD(T) on a cluster": null, "HSE06-D3(BJ)": null, "rev-vdW-DF2": 6.2, "RPBE": null, "ωB97M-V on a cluster": null}}, {"celsius": 1000, "log10_per_second": {"r²SCAN+rVV10": null, "CCSD(T) on a cluster": null, "HSE06-D3(BJ)": null, "rev-vdW-DF2": 6.9, "RPBE": null, "ωB97M-V on a cluster": null}}]}]}, "notes": ["CCSD(T) on a cluster gave no energy for the surface after the step. A closed shell or a doublet on the cluster can't stand for the slab's spin.", "ωB97M-V on a cluster gave no energy for the surface after the step. A closed shell or a doublet on the cluster can't stand for the slab's spin."], "states": {"about": "All of these are r²SCAN+rVV10's, unless a key names another method. An atom's number is its place in the cell, and a bonded neighbour is any atom within about 1.3 times the sum of the covalent radii, which at a saddle can be a mere contact. Energies count from the surface before the step, with any arriving gas far away. An imaginary wavenumber is from DFT's curvature along a direction that the optimiser's model gave, so its size is a lower limit. Stiff vibrations are the harmonic ones above 1300 cm⁻¹, of the atoms around the reacting bonds alone. Bader's charges are left out where their basins were doubtful, and on a slab with covalent bonds between like atoms, where their signs can mislead. Löwdin's are on another scale, and are too positive by the electrons that their orbitals miss, as their mean shows. Atoms' moments are Hirshfeld's. A slab's gap and edges are those of the whole thin slab at its k-points, surface states and underside included, so they aren't the material's own. Those points omit Γ, so they can overstate even the slab's gap, and serve only to compare states. Where a molecule has no bound empty level, its LUMO is a state of its box. The dipole is the whole cell's, and is positive where its positive end is on top.", "in_order": [{"state": "the surface before the step", "is": "a minimum", "energy_eV": 0.0, "lengths_Å": {"C296–H295": 3.79, "Si23–C296": 1.88, "Ge24–H295": 1.53}, "stiff_vibrations_per_cm": [1441, 1446, 2077, 3020, 3104, 3118], "bonded_neighbours_Å": {"Si23": "C296 1.88, Si55 2.38, Si54 2.40, Si27 2.52", "Ge24": "H295 1.53, Si55 2.43, Si56 2.43, Si28 2.55", "H295": "Ge24 1.53", "C296": "H299 1.09, H298 1.09, H297 1.09, Si23 1.88"}, "loewdin_charges_e": {"Si23": 0.41, "Ge24": 0.06, "H295": 0.0, "C296": -0.72, "mean of all atoms": 0.04}, "gap_eV": {"r²SCAN+rVV10": 1.32, "HSE06-D3(BJ)": 1.77}, "band_edges_from_the_vacuum_eV": {"r²SCAN+rVV10": {"highest_filled": -6.13, "lowest_empty": -4.81}, "HSE06-D3(BJ)": {"highest_filled": -6.45, "lowest_empty": -4.68}}, "dipole_e_Å": -1.94}, {"state": "the path's start", "is": "a minimum", "energy_eV": 0.0, "lengths_Å": {"C296–H295": 3.81, "Si23–C296": 1.88, "Ge24–H295": 1.53}}, {"state": "the saddle", "is": "a saddle", "energy_eV": 2.65, "lengths_Å": {"C296–H295": 1.36, "Si23–C296": 2.1, "Ge24–H295": 1.97}, "angles_deg": {"Si23–C296–H295": 80, "Ge24–H295–C296": 174}, "imaginary_wavenumber_per_cm": 1176, "stiff_vibrations_per_cm": [1359, 1420, 1452, 2755, 3035, 3120], "bonded_neighbours_Å": {"Si23": "C296 2.10, Si55 2.35, Si54 2.43, Si27 2.50", "Ge24": "Si55 2.45, Si56 2.52, Si28 2.60", "H295": "C296 1.36", "C296": "H297 1.09, H299 1.09, H298 1.12, H295 1.36, Si23 2.10"}, "loewdin_charges_e": {"Si23": 0.34, "Ge24": -0.16, "H295": 0.18, "C296": -0.7, "mean of all atoms": 0.04}, "gap_eV": {"r²SCAN+rVV10": 1.27, "HSE06-D3(BJ)": 1.68}, "dipole_e_Å": -1.83}, {"state": "the path's end", "is": "a minimum", "energy_eV": 1.75, "lengths_Å": {"C296–H295": 1.09, "Si23–C296": 3.1, "Ge24–H295": 3.21}, "stiff_vibrations_per_cm": [1310, 1339, 1530, 1546, 2983, 3070, 3116, 3159], "bonded_neighbours_Å": {"Si23": "Si55 2.33, Si54 2.36, Si27 2.48", "Ge24": "Si55 2.49, Si56 2.51, Si28 2.68", "H295": "C296 1.09", "C296": "H299 1.09, H297 1.09, H295 1.09, H298 1.10"}, "loewdin_charges_e": {"Si23": 0.28, "Ge24": -0.12, "H295": 0.19, "C296": -0.62, "mean of all atoms": 0.04}, "gap_eV": {"r²SCAN+rVV10": 0.95, "HSE06-D3(BJ)": 1.28}, "dipole_e_Å": -1.97}, {"state": "the surface after the step", "is": "a minimum", "bonded_neighbours_Å": {"Si23": "Si55 2.36, Si54 2.38, Si27 2.50", "Ge24": "Si55 2.43, Si56 2.44, Si28 2.58"}, "loewdin_charges_e": {"Si23": 0.07, "Ge24": 0.01, "mean of all atoms": 0.04}, "moments_muB": {"cell": 0.0, "Si23": -0.58, "Ge24": 0.52}, "gap_eV": {"r²SCAN+rVV10": 1.03, "HSE06-D3(BJ)": 1.36}, "band_edges_from_the_vacuum_eV": {"r²SCAN+rVV10": {"highest_filled": -6.0, "lowest_empty": -4.97}, "HSE06-D3(BJ)": {"highest_filled": -6.24, "lowest_empty": -4.87}}, "dipole_e_Å": -2.05}, {"state": "the leaving gas", "is": "a molecule of CH₄", "lengths_Å": {"C296–H295": 1.09}, "bonded_neighbours_Å": {"H295": "C296 1.09", "C296": "H298 1.09, H295 1.09, H297 1.09, H299 1.09"}, "loewdin_charges_e": {"H295": 0.21, "C296": -0.65, "mean of all atoms": 0.04}, "homo_lumo_gap_eV": {"r²SCAN+rVV10": 9.74, "HSE06-D3(BJ)": 10.18}}]}, "structures": {"about": "Positions in Å of the reacting groups and the atoms that hold them, with the vacuum along +z. The slab is periodic in its plane, so two bonded atoms may be printed a cell apart. The minima and saddles are r²SCAN+rVV10's.", "the path's start": "Si23 7.70 10.60 13.80; Ge24 11.51 10.61 13.78; Si27 7.74 13.11 13.59; Si28 11.48 13.15 13.58; Si54 5.78 9.88 12.55; Si55 9.57 9.85 12.53; Si56 13.47 9.87 12.54; H295 11.51 10.10 15.23; C296 7.71 9.98 15.57; H297 8.63 10.28 16.08; H298 6.86 10.38 16.12; H299 7.66 8.89 15.58", "the saddle": "Si23 7.89 10.64 13.62; Ge24 11.36 10.56 14.02; Si27 7.77 13.14 13.56; Si28 11.46 13.12 13.59; Si54 5.81 9.86 12.61; Si55 9.71 9.86 12.34; Si56 13.36 9.87 12.65; H295 9.67 10.24 14.99; C296 8.44 10.04 15.55; H297 8.67 10.72 16.38; H298 7.32 10.05 15.59; H299 8.67 9.00 15.79", "the path's end": "Si23 7.77 10.73 13.33; Ge24 11.55 10.49 14.18; Si27 7.75 13.19 13.55; Si28 11.48 13.11 13.64; Si54 5.74 9.85 12.51; Si55 9.77 9.80 12.57; Si56 13.39 9.88 12.58; H295 8.81 10.17 15.84; C296 7.86 9.93 16.32; H297 7.73 10.59 17.18; H298 7.00 10.07 15.66; H299 7.88 8.89 16.63"}, "run_times": ["relaxations with the learned potential PET-MAD and D3(BJ) (299 atoms): 54 s on 8 vCPUs (Intel Xeon).", "search for the step's paths with the learned potential PET-MAD and D3(BJ) (299 atoms): 4,613 s on 16 vCPUs (AMD EPYC).", "r²SCAN+rVV10 relaxation in our DFT code, with the learned potential PET-MAD choosing the steps, 5 runs (294 to 301 atoms): 171 to 796 s each on 16 vCPUs (AMD EPYC, Intel Xeon).", "a run of our DFT code that needed more memory, 6 runs (294 to 299 atoms): 176 to 394 s each on 16 vCPUs (AMD EPYC, Intel Xeon).", "r²SCAN+rVV10 single point in our DFT code, with a search for lower electronic states, 10 runs (294 to 299 atoms): 228 to 915 s each on 32 vCPUs (AMD EPYC, AMD EPYC 9755, Intel Xeon).", "r²SCAN+rVV10 search for saddles and their ends in our DFT code, with the learned potential PET-MAD choosing the steps (299 atoms): 2,399 s on 32 vCPUs (Intel Xeon).", "r²SCAN+rVV10 relaxation in our DFT code, with the learned potential PET-MAD choosing the steps, 3 runs (294 to 299 atoms): 716 to 1,159 s each on 32 vCPUs (AMD EPYC, Intel Xeon).", "r²SCAN+rVV10 relaxation of a molecule in our DFT code, with the learned potential PET-MAD choosing the steps (5 atoms): 50 s on 8 vCPUs (Intel Xeon).", "r²SCAN+rVV10 single point of a molecule in our DFT code, with a search for lower electronic states (5 atoms): 27 s on 8 vCPUs (Intel Xeon).", "rev-vdW-DF2 single point of a molecule in our DFT code, with a search for lower electronic states (5 atoms): 20 s on 8 vCPUs (Intel Xeon).", "RPBE single point of a molecule in our DFT code, with a search for lower electronic states (5 atoms): 10 s on 8 vCPUs (Intel Xeon).", "HSE06-D3(BJ) single point of a molecule in our DFT code, with a search for lower electronic states (5 atoms): 18 s on 8 vCPUs (Intel Xeon).", "rev-vdW-DF2 single point in our DFT code, with a search for lower electronic states (299 atoms): 399 s on 32 vCPUs (AMD EPYC 9755).", "RPBE single point in our DFT code, with a search for lower electronic states (299 atoms): 605 s on 16 vCPUs (Intel Xeon).", "HSE06-D3(BJ) single point in our DFT code, with a search for lower electronic states (299 atoms): 56 s on one H100.", "rev-vdW-DF2 single points on 3 structures in our DFT code, with a search for lower electronic states (299 atoms): 1,391 s on 32 vCPUs (AMD EPYC 9755).", "RPBE single points on 3 structures in our DFT code, with a search for lower electronic states (299 atoms): 815 s on 32 vCPUs (Intel Xeon).", "HSE06-D3(BJ) single points on 3 structures in our DFT code, with a search for lower electronic states (299 atoms): 3,387 s on 60 vCPUs (AMD EPYC).", "r²SCAN+rVV10 force constants by finite differences in our DFT code (294 atoms): 13,830 s on 32 vCPUs (Intel Xeon).", "r²SCAN+rVV10 force constants by finite differences in our DFT code, 3 runs (299 atoms): 4,776 to 9,426 s each on 16 vCPUs (Intel Xeon, Intel Xeon 6975P-C).", "r²SCAN+rVV10 force constants by finite differences in our DFT code (5 atoms): 97 s on 8 vCPUs (Intel Xeon).", "single points of a molecule or a capped cluster in HSE06-D3(BJ), ωB97M-V, r²SCAN+rVV10, in a triple-zeta basis, in our DFT code, 4 runs (5 to 28 atoms): 4 to 56 s each on 8 vCPUs (AMD EPYC, Intel Xeon).", "CCSD(T) of a molecule or a capped cluster in a triple-zeta basis, with MP2 in a quadruple-zeta one, in our DFT code, 3 runs (28 atoms): 259 to 305 s each on 32 vCPUs (AMD EPYC, Intel Xeon).", "CCSD(T) of a molecule or a capped cluster in a triple-zeta basis, with MP2 in a quadruple-zeta one, in our DFT code (5 atoms): 6 s on 8 vCPUs (Intel Xeon)."]}